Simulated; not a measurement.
{"formula": "Pt2SnTe3", "space_group": "P-3m1", "property": "electric field gradients and quadrupole couplings", "method": {"name": "r²SCAN+rVV10", "program": "dft", "known_error": "These runs use's own PAW data, which differ from the ground state's."}, "notes": ["The gradients are for atoms at rest. Vzz is the tensor's principal value of largest size. A site's number counts its element's sites in the structure's order.", "Spin–orbit coupling is left out, which can move the gradients at and beside Pt, Sn and Te. In our tests it moved some heavy elements' by next to nothing, and Bi's in Bi₂Se₃ by over half."], "caution": "Some of these results are doubtful; see the notes after them.", "values": {"sites": {"Pt1": {"Vzz_1e21_V_per_m2": 6.98, "asymmetry": 0.0, "Vzz_axis": "along c"}, "Pt2": {"Vzz_1e21_V_per_m2": 9.67, "asymmetry": 0.53, "Vzz_axis": "towards a neighbouring Sn"}, "Sn": {"Vzz_1e21_V_per_m2": null}, "Te": {"Vzz_1e21_V_per_m2": 5.83, "asymmetry": 0.84}}}, "structure": {"cell": {"a": 8.001, "c": 5.321}, "sites": [["Pt", "1a", 0, 0, 0], ["Pt", "3e", 0.5, 0, 0], ["Sn", "2d", "1/3", "2/3", 0.2872], ["Te", "6i", 0.171, 0.829, 0.7443]], "relaxed_in": "r²SCAN+rVV10", "starting_structure": "a calculated one from the Alexandria database"}, "ground_state": {"method": "r²SCAN+rVV10", "program": "dft", "energy_above_hull_meV_per_atom": 77, "magnetic_order": "none"}, "notes_on_the_results": {"notes": ["In 10²¹ V/m², Vzz comes out as +0.04 (asymmetry 0.00) at Sn. That isn't given as a value, since it changes much with the k-points.", "By Löwdin's projections in the DFT code, Pt1's d orbitals hold 8.98 electrons, and dxy + dx²−y² − (dxz + dyz)/2 − dz² is −0.05, with z along the axis of Vzz; Pt2's d orbitals hold 8.98 electrons, and dxy + dx²−y² − (dxz + dyz)/2 − dz² is −0.14, with z along the axis of Vzz. These counts move charge from anions to cations, so they compare only between sites with like neighbours, and to about 0.03 electron. A positive imbalance makes Vzz more positive, but uneven p orbitals, which aren't counted, often outweigh it.", "The gradient at Pt1 and Pt2 is what is left of large parts that cancel.", "At Te, a coarser mesh of k-points may change the gradient by up to a quarter, or by 0.04 × 10²¹ V/m² where it is small.", "We haven't compared a gradient at Pt1 and Pt2 with measurement, so the known error doesn't cover it.", "Where the asymmetry is near 1, Vzz's sign and axis say little."]}, "run_times": {"this_property": ["r²SCAN+rVV10 single point with electric field gradients (12 atoms, 768 k-points): 1.8 min on 4 vCPUs (Intel Xeon).", "r²SCAN+rVV10 single point with electric field gradients on a coarser k-mesh as a check (12 atoms, 288 k-points): 23 s on 4 vCPUs (Intel Xeon).", "r²SCAN+rVV10 single point (12 atoms, 288 k-points): 12 s on 16 vCPUs (AMD EPYC).", "Together these used 12 vCPU-minutes."]}}